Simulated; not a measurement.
{"formula": "RbLi4Cu3F12", "space_group": "Im-3", "property": "optical response and colour of a metal", "method": {"name": "r²SCAN", "program": "dft", "known_error": "In our tests on 21 metals, its reflectance near 633 nm missed the measured one by 4 percentage points in the median, but by 19 to 28 in copper, TiN and AuAl₂, and in an earlier test by 38 in VN."}, "notes": ["The spectrum is that of independent particles, without local fields or spin–orbit coupling. The free electrons' damping isn't calculated, but taken as 0.1 eV. The transitions between bands are smeared by 0.1 eV, and their lifetimes, which would smooth peaks and dips, are left out.", "A reflectance is a flat surface's at normal incidence, and the colour is that of its mirror reflection in daylight. They and ε are means over polarisations. The film is free-standing and has that mean ε, and the sunlight is AM1.5G. The sphere is far smaller than the wavelength, and a value for a range is a mean over photon energy.", "These are the figures of the magnetic order that is given, and can change much with that order. The plasma energy and colour can be far off if the moments are false.", "The lowest plasmon is taken as the first energy at which ε₁ rises through zero with an ε₂ under 2, or under 5 if that zero is sharp.", "The remaining notes are on the crystal's structure and ground state.", "Without a U, r²SCAN can turn an insulating oxide or halide with moments into a metal.", "r²SCAN can give a metal moments that are too large, or that the real one lacks, and can choose the wrong order."], "caution": "The crystal's structure or ground state is in some doubt; see the notes after the results.", "structure": {"cell": {"a": 7.533}, "sites": [["Rb", "2a", 0, 0, 0], ["Li", "8c", 0.25, 0.25, 0.25], ["Cu", "6b", 0, 0.5, 0.5], ["F", "24g", 0, 0.1734, 0.3261]], "relaxed_in": "r²SCAN", "starting_structure": "a calculated one from the Alexandria database"}, "values": {"unscreened_plasma_energy_of_free_electrons_eV": 0.18, "lowest_plasmon_eV": null, "interband_onset_eV": 3.22, "reflectance_percent": {"450 nm": 7, "550 nm": 9, "633 nm": 8, "650 nm": 8}, "permittivity_at_633_nm": {"ε1": 3.2, "ε2": 0.04}, "interband_ε2": {"0.5 eV": 0.0, "0.75 eV": 0.0, "1 eV": 0.15, "1.25 eV": 0.16, "1.5 eV": 0.08, "2 eV": 0.07, "3 eV": 0.11, "5 eV": 2.6}, "colour_CIELAB": {"L*": 35, "a*": -3, "b*": 4, "C*": 5}, "sunlight_absorbed_by_an_opaque_piece_percent": 93, "daylight_through_a_10_nm_film_percent": 94, "absorption_of_a_small_sphere_in_water_um2_per_um3": {"400 to 700 nm": 1.9, "700 to 1350 nm": 0.39}, "mean_interband_ε2_from_800_to_2500_nm": 0.08}, "ground_state": {"method": "r²SCAN", "program": "dft", "energy_above_hull_meV_per_atom": 43, "magnetic_order": "ferromagnetic", "kind_of_order_is_decided_in_this_method": false}, "notes_on_the_results": {"notes": ["The mean ε₁ doesn't rise through zero between 0.1 and 24 eV, so it has no plasmon there.", "Up to 8 eV, the mean ε₂ of the transitions between bands has 5 peaks, of which the lowest in energy and the most prominent are 0.22 at 1.3 eV, 0.72 at 2.4 eV, 1.8 at 4.1 eV and 2.5 at 5.0 eV. It first reaches 1 at 3.22 eV.", "Between 0.5 and 5 eV, a small sphere of it in water absorbs with its most prominent peak at 4.12 eV, where its cross-section for each volume is 20 μm² per μm³ and ε is 2.4 + 1.8i. By 5 eV that cross-section has risen further, to 32. The sphere's plasmon needs ε₁ near −3.5 and a small ε₂.", "The remaining notes are on the crystal's structure and ground state.", "The magnetic order is undecided, since the lowest states are too close to rank with confidence.", "The ground state's Fermi level lies less than 0.1 eV above a gap of about 0.5 eV, with 2 electrons between them for every 20 atoms, and less than 0.1 eV below a gap of about 1.7 eV, with 1 hole between them for every 20 atoms. A functional without exact exchange, or a high symmetry, can spread out a carrier that the real crystal traps."]}, "run_times": {"this_property": ["r²SCAN single point with independent-particle optics (20 atoms, 8×8×8 k-mesh, 154 bands, k·p interpolation between the k-points, spin-polarised): 19 s on 16 vCPUs (AMD EPYC)."]}}